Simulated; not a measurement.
{"formula": "SrEuI2F2", "space_group": "P4mm", "property": "Bader charges", "method": {"name": "r²SCAN+rVV10, with Bader's analysis of the density", "program": "our DFT code", "known_error": "In our tests on over 100 crystals, our DFT code's and VASP's mean charges of an element differed by 0.01 e in the median, and by about 0.3 e at most, in perchlorates, where our DFT code's match a calculation with all the electrons."}, "notes": ["A Bader charge is not an oxidation state: in a salt it's usually smaller, and in an alloy it also counts how the atoms share the space.", "Our own script averages the atoms' charges, and gives any maximum of the density on a bond between two like atoms of a non-metal or metalloid to those atoms.", "The values leave out spin–orbit coupling.", "The remaining notes are on the crystal's structure and ground state.", "r²SCAN can make the volume of a compound of divalent Eu 5% too small.", "r²SCAN puts europium's filled 4f states too high, so the real gap may be much wider than r²SCAN's.", "With spin–orbit coupling a gap in r²SCAN+rVV10 is usually too narrow, so it needn't be nearer the real one than the gap without.", "r²SCAN+rVV10 can choose the wrong magnetic order, or give one to a crystal that really has none."], "caution": "The crystal's structure or ground state is in some doubt; see the notes after the results.", "values": {"mean_charges_e": {"Sr": 1.64, "Eu": 1.59, "I": -0.75, "F": -0.86}, "mean_basin_volumes_Å3": {"Sr": 17.8, "Eu": 19.6, "I": 45.8, "F": 13.7}}, "structure": {"cell": {"a": 4.221, "c": 8.777}, "sites": [["Sr", "1a", 0, 0, 0], ["Eu", "1b", 0.5, 0.5, 0.3053], ["I", "1a", 0, 0, 0.4808], ["I", "1b", 0.5, 0.5, 0.8167], ["F", "2c", 0.5, 0, 0.151]], "relaxed_in": "r²SCAN+rVV10", "starting_structure": "a calculated one from the Open Quantum Materials Database"}, "ground_state": {"method": "r²SCAN+rVV10", "program": "our DFT code", "energy_above_hull_meV_per_atom": 0, "magnetic_order": "ferromagnetic", "kind_of_order_is_decided_in_this_method": false}, "notes_on_the_results": {"notes": ["The remaining notes are on the crystal's structure and ground state.", "The magnetic order is undecided, since the lowest states are too close to rank with confidence.", "The gap depends on the order: in r²SCAN+rVV10 and on the same k-points, another state, with opposed spins and no net moment, has a gap that is 0.10 eV wider."]}, "run_times": {"this_property": ["Our DFT code, r²SCAN+rVV10 single point with Bader charges (6 atoms, 392 k-points, spin-polarised): 63 s on 4 vCPUs (Intel Xeon)."]}}